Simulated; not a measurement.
{"formula": "Lu2Si2O7", "space_group": "C2/m", "property": "vacancy", "of": {"defect": "Lu vacancy", "charge": 0}, "method": {"name": "r²SCAN supercell, relaxed in a fixed cell", "program": "dft", "known_error": "In 25 pure metals the vacancy's energy was 0.3 eV from the measured one on average and up to 1.1 eV off, and five vacancies other than O's in compounds with a gap were 0.2 to 1.1 eV too low; no alloy or metallic compound was checked, and of magnetic compounds only two oxides, whose O vacancies were 0.3 and 0.9 eV too high."}, "notes": ["Those differ slightly, which adds to the error of any difference between the runs, and can by itself fail a check.", "It is in a supercell of 88 atoms that repeats every 10.4 Å.", "In the compound the chemical potential of Lu is at most its element's, and wherever it is lower, the vacancy costs less by as much.", "Only the neutral defect was calculated, though in a crystal with a gap a charged one may cost less.", "The remaining notes are on the crystal's structure and ground state.", "The gap in r²SCAN is typically 20 to 30% too narrow, by our tests."], "caution": "Some of these results are doubtful; see the notes after them.", "values": {"formation_energy_with_its_atom_put_in_its_element_eV": 15.61, "the_same_with_no_atom_moved_eV": 16.82, "element_as": "hcp Lu (space group P6_3/mmc, ferromagnetic in r²SCAN, unlike the real metal; the moments lower that metal by about 25 meV per Lu atom)", "change_of_net_moment_muB": 3.0}, "structure": {"cell": {"a": 6.758, "b": 8.831, "c": 4.727, "beta": 102.09}, "sites": [["Lu", "4g", 0, 0.3076, 0], ["Si", "4i", 0.22, 0, 0.4113], ["O", "2c", 0, 0, 0.5], ["O", "4i", 0.3846, 0, 0.7153], ["O", "8j", 0.2362, 0.1515, 0.2197]], "relaxed_in": "r²SCAN", "starting_structure": "a measured one from the Crystallography Open Database"}, "ground_state": {"method": "r²SCAN", "program": "dft", "energy_above_hull_meV_per_atom": 0, "magnetic_order": "none"}, "notes_on_the_results": {"notes": ["Relaxing moves the nearest atoms: 6 O by 0.12 to 0.64 Å outwards. The distances that shorten by 0.4 Å or more, to under 3.6 Å, are 2 Lu–O from 3.60 to 2.82 Å, 2 O–O from 2.81 to 2.40 Å, 2 O–Si from 4.07 to 3.53 Å, 2 O–O from 3.66 to 3.07 Å, 2 O–O from 3.69 to 3.25 Å and 2 O–O from 3.80 to 3.37 Å. Further out, 2 O move by 0.7 Å.", "The crystal's gap in r²SCAN is 5.31 eV, and the vacancy leaves 1.0 electrons in it, about 0.3 eV above the valence band, and 1.0 empty states in it, about 0.4 eV above the valence band, and 2.0 empty states in it, about 0.8 eV above the valence band.", "Many real oxides, nitrides and halides trap a hole on one or two anions beside a cation's vacancy, and a functional without exact exchange tends to spread it. So such a vacancy's empty levels may lie much deeper in the gap, and nothing here shows that it is a shallow acceptor.", "A learned potential (PET-OMat) gave DFT its first guess, and found no other low minimum by pushing the atoms around this vacancy. From the undistorted crystal, DFT reached the same energy. Four further starting structures for DFT had a new bond between two of the vacancy's anions. Those gave no clearly lower form. Also relaxed: the same site from a starting structure with bonded anions, 0.78 eV higher (its largest move is O's 1.12 Å, its shortest new contact is O–O at 1.49 Å and its highest filled level lies about 0.4 eV above the valence band); the same site from a starting structure with bonded anions, 1.36 eV higher (its largest move is O's 1.10 Å, its shortest new contact is O–O at 1.52 Å and its highest filled level lies about 0.4 eV above the valence band)."]}, "run_times": {"this_property": ["The learned potential PET-OMat, relaxations of a supercell with a vacancy (87 atoms, 1 defect position): 74 s on 16 vCPUs (Intel Xeon).", "r²SCAN relaxation in a fixed cell, 13 runs (9 k-points): from 49 s (88 atoms, 6 steps) to 5.2 min (87 atoms, spin-polarised, 15 steps) on 16 vCPUs (AMD EPYC), summing to 31 min.", "r²SCAN single point, 15 runs (87 atoms, spin-polarised): from 55 s to 1.8 min (both of those: 9 k-points) on 16 vCPUs (AMD EPYC), summing to 20 min.", "r²SCAN single point, 2 runs (11 atoms): 8 s (72 k-points) and 10 s (128 k-points) on 4 vCPUs (AMD EPYC).", "r²SCAN single point, 8 runs (87 atoms, 9 k-points, spin-polarised): 4.1 to 5.6 min each on 16 vCPUs (AMD EPYC), summing to 37 min.", "Together these used 24 vCPU-hours.", "Its runs, timed or not, include those on the perfect crystal, but not any shared ones behind its element's energy."]}}